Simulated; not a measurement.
{"formula": "SrV3(BO3)4", "space_group": "P1", "property": "refractive index and optical absorption", "method": {"name": "r²SCAN+U by independent particles, moved to HSE06's gap, without excitons, local fields, phonons or spin–orbit coupling", "program": "dft"}, "notes": ["HSE06 can hold up moments and open a false gap in a compound that is really a metal, as many with one d electron or a mixed valence are.", "Coordinates of k are in the reciprocal axes of the conventional cell.", "The remaining notes are on the crystal's structure and ground state.", "In our tests on oxides, the gap in r²SCAN with a U missed measured ones by 0.5 eV on average, and was about as often too wide as too narrow.", "r²SCAN+U can choose the wrong magnetic order, or give one to a crystal that really has none.", "With a U, an order of the d orbitals can distort a crystal far more than it really does."], "caution": "Some of these results are doubtful; see the notes after them.", "structure": {"cell": {"a": 6.04, "b": 6.106, "c": 6.133, "alpha": 103.89, "beta": 104.14, "gamma": 103.39}, "sites": [["Sr", "1a", 0, 0, 0], ["V", "1a", 0.4442, 0.9957, 0.5535], ["V", "1a", 0.5565, 0.4377, 0.9946], ["V", "1a", 0.9946, 0.544, 0.443], ["B", "1a", 0.0586, 0.4969, 0.938], ["B", "1a", 0.5, 0.9352, 0.0574], ["B", "1a", 0.5017, 0.4968, 0.503], ["B", "1a", 0.9418, 0.0525, 0.4983], ["O", "1a", 0.0278, 0.6155, 0.7806], ["O", "1a", 0.0888, 0.9073, 0.494], ["O", "1a", 0.2336, 0.3874, 0.9733], ["O", "1a", 0.3524, 0.6342, 0.4968], ["O", "1a", 0.3898, 0.9741, 0.2243], ["O", "1a", 0.5, 0.0802, 0.9104], ["O", "1a", 0.5034, 0.3525, 0.6486], ["O", "1a", 0.6143, 0.7681, 0.0246], ["O", "1a", 0.649, 0.4967, 0.3612], ["O", "1a", 0.7759, 0.0187, 0.6116], ["O", "1a", 0.9058, 0.4814, 0.0757], ["O", "1a", 0.9709, 0.2189, 0.3859]], "relaxed_in": "r²SCAN+U (U = 1 eV on V)", "starting_structure": "a calculated one from the Alexandria database"}, "values": {"refractive_index_at_589_nm": null, "onset_of_direct_absorption_at_1_per_μm_eV": null}, "ground_state": {"method": "r²SCAN+U", "program": "dft", "energy_above_hull_meV_per_atom": 43, "magnetic_order": "ferromagnetic"}, "notes_on_the_results": {"notes": ["The unshifted direct gap is under 0.15 eV. The dipoles grow as one over that gap, and a shift doesn't shrink them, so the absorption near the edge can be far too high. So none of the figures in these notes is given as a value.", "Optical spectrum by independent particles, in the DFT code with r²SCAN+U, without excitons, local fields, phonons or spin–orbit coupling. Every transition is moved up by 0.89 eV, which makes the least direct gap 1.04 eV, as in HSE06. That is also its band gap, to within 0.02 eV.", "The transition across r²SCAN+U's least direct gap, at a point near k = (−0.24, 0.16, 0.3), is weak: its Kane energy 2|p|²/m is 0.04 eV, as a mean over polarisations. No transition at that point up to 3.0 eV higher has a mean Kane energy of 1 eV. But absorption is strong just above that gap, from transitions at other k-points, so this one doesn't describe the edge, which is given no Kane energy.", "Averaged over polarisations, absorption reaches 1 per μm (10⁴ cm⁻¹) at 1.04 eV, which is 0.01 eV above the band gap of 1.03 eV, and 10 per μm at 1.04 eV. At 589 nm (2.10 eV) it is 3.3 per μm.", "Up to 8 eV, the mean ε₂ has peaks of 16 at 1.1 eV and 0.43 at 3.1 eV.", "With the ions held, the mean permittivity is 6.94 in the static limit, for a long-wave index of 2.63 and a birefringence of 0.597. At 589 nm the mean refractive index is 1.63 (1.39 at 29° from c, 1.72 at 26° from a and 1.75 at 25° from b), with a birefringence of 0.364. That photon's energy lies above the direct gap, so the index there is the real part of a complex one, and can change fast with the wavelength. The mean index rises by 0.3140 from 656 to 486 nm, for an Abbe number of 2.0, which doesn't count, since the crystal absorbs at or near those wavelengths.", "Sunlight (AM1.5G) offers 46.6 mA/cm² above the band gap of 1.03 eV, of which a film 500 nm thick on a mirror, with no reflection at its front, absorbs 42.3. With only the radiative loss of a perfect absorber with that gap, the film's efficiency would be 28.7%.", "The shift exceeds the gap that it corrects, so the strength of the absorption near the edge is uncertain. In a magnet one shift for all transitions is crude, and those within an ion's own shell, which colour many such crystals, are missing.", "The remaining notes are on the crystal's structure and ground state.", "The crystal's relaxation began in space group R32 with 20 atoms in the primitive cell, and didn't keep that symmetry."], "on_the_method": {"known_error": "Our tests don't cover a spectrum that fails its checks."}}, "run_times": {"this_property": ["HSE06 single point with band energies (20 atoms, 48 k-points, bands at 8 k-points, spin-polarised): 2.5 min on 16 vCPUs (AMD EPYC).", "r²SCAN+U single point with independent-particle optics, 2 runs (20 atoms, 8×8×8 k-mesh, spin-polarised): 6.6 min (1 k-point for the optics, 43 empty bands) and 36 min (70 empty bands) on 16 vCPUs (AMD EPYC).", "Together these used 12 vCPU-hours."]}}